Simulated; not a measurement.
{"formula": "Ba2La4Sb3N2", "space_group": "I4/mmm", "property": "optical response and colour of a metal", "method": {"name": "r²SCAN+rVV10", "program": "dft", "known_error": "In our tests on 21 metals, its reflectance near 633 nm missed the measured one by 4 percentage points in the median, but by 19 to 28 in copper, TiN and AuAl₂, and in an earlier test by 38 in VN."}, "notes": ["The spectrum is that of independent particles, without local fields or spin–orbit coupling. The free electrons' damping isn't calculated, but taken as 0.1 eV. The transitions between bands are smeared by 0.1 eV, and their lifetimes, which would smooth peaks and dips, are left out.", "A reflectance is a flat surface's at normal incidence, and the colour is that of its mirror reflection in daylight. They and ε are means over polarisations. The film is free-standing and has that mean ε, and the sunlight is AM1.5G. The sphere is far smaller than the wavelength, and a value for a range is a mean over photon energy.", "r²SCAN+rVV10 misplaces the f levels of La, so the transitions from or to them are unreliable.", "The lowest plasmon is taken as the first energy at which ε₁ rises through zero with an ε₂ under 2, or under 5 if that zero is sharp. The strongest peak of energy loss can lie far higher. Over 8 eV ε₁ often grazes zero, so the plasmon can be many eV wide, and another zero could have counted. Its energy hasn't been tested against measurement."], "values": {"unscreened_plasma_energy_of_free_electrons_eV": 1.71, "least_unscreened_plasma_energy_over_polarisations_eV": 0.39, "polarisation_of_plasmon_and_onset": "across c", "lowest_plasmon_eV": 10.7, "interband_onset_eV": null, "reflectance_percent": {"450 nm": 38, "550 nm": 31, "633 nm": 30, "650 nm": 30}, "permittivity_at_633_nm": {"ε1": 8.7, "ε2": 5.6}, "interband_ε2": {"0.5 eV": 4.5, "0.75 eV": 1.8, "1 eV": 1.1, "1.25 eV": 4.7, "1.5 eV": 5.9, "2 eV": 5.4, "3 eV": 11, "5 eV": 8.6}, "colour_CIELAB": {"L*": 63, "a*": 0, "b*": -7, "C*": 7}, "sunlight_absorbed_by_an_opaque_piece_percent": 68, "daylight_through_a_10_nm_film_percent": 51, "width_of_hyperbolic_range_eV": 0.15, "absorption_of_a_small_sphere_in_water_um2_per_um3": {"400 to 700 nm": 8.6, "700 to 1350 nm": 3.1}, "mean_interband_ε2_from_800_to_2500_nm": 3.3}, "structure": {"cell": {"a": 5.003, "c": 27.24}, "sites": [["Ba", "4e", 0, 0, 0.3045], ["La", "8g", 0, 0.5, 0.0818], ["Sb", "2a", 0, 0, 0], ["Sb", "4e", 0, 0, 0.1689], ["N", "4e", 0, 0, 0.405]], "relaxed_in": "r²SCAN+rVV10", "starting_structure": "a calculated one from the Alexandria database"}, "ground_state": {"method": "r²SCAN+rVV10", "program": "dft", "energy_above_hull_meV_per_atom": 59, "magnetic_order": "none"}, "notes_on_the_results": {"notes": ["The free electrons' plasma energy is 1.71 eV (2.1 across c and 0.4 along c). The plasmon is given for light polarised across c, where the crystal conducts best. That polarisation's ε₁ first rises through zero at 0.70 eV, but with an ε₂ of 2.9 that is too damped to count as a plasmon. With such a loss a zero counts only if its width is under a fifth of its energy, and this one's width is 0.18 eV, which depends on the assumed damping. The lowest zero that is sharp, or has little loss, is the plasmon at 10.70 eV.", "Up to 8 eV, the mean ε₂ of the transitions between bands has a local peak of 11 at 3.0 eV. For light polarised across c, the ε₂ of the transitions between bands is already over 1 at 0.3 eV, the lowest energy that is looked at, so no onset is given. A clear window, in which it stays under 1 just above the plasmon, is looked for only where the plasmon lies under 5 eV.", "Between 0.5 and 5 eV, a small sphere of it in water absorbs with its most prominent peak at 0.65 eV, where its cross-section for each volume is 9.9 μm² per μm³ and ε is −1.7 + 4.0i for the polarisation that absorbs most. By 5 eV that cross-section has risen further, to 50. The sphere's plasmon needs ε₁ near −3.5 and a small ε₂.", "From 0.3 eV, the lowest energy that is looked at, to 0.45 eV the crystal is hyperbolic: ε₁ is negative for one polarisation and positive for another, and in both larger in size than ε₂. The loss matters least at 0.30 eV, where ε is −29 + 21i across c and 13 + 2.4i along c. Its upper end is set by the negative ε₁, and just beyond it ε is −9.7 + 9.8i across c."]}, "run_times": {"this_property": ["r²SCAN+rVV10 single point with independent-particle optics (11 atoms, 243 k-points, 212 bands, k·p interpolation between the k-points): 2.3 min on 4 vCPUs (AMD EPYC)."]}}